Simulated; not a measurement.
{"formula": "RbCd(NO2)3", "space_group": "R3", "property": "lattice thermal conductivity", "of": {"temperature_K": 600}, "method": {"name": "the phonons' Boltzmann equation with three-phonon, four-phonon and isotope scattering, and wave-like tunnelling between branches, on forces from r²SCAN", "program": "The DFT code, phono3py 4.13 and FourPhonon 1.3, with our own scripts for the force constants", "known_error": "In our tests near 300 K, some in PBEsol, crystals that were too anharmonic for this method or had imaginary modes came out at 0.3 to 4 times the measured value."}, "notes": ["An element's sites are numbered in the order in which the structure lists them.", "Wavevectors q are in the reciprocal axes of the conventional cell.", "The remaining notes are on the crystal's structure and ground state.", "The gap in r²SCAN is typically 20 to 30% too narrow, by our tests."], "caution": "Some of these results are doubtful; see the notes after them.", "structure": {"cell": {"a": 7.627, "c": 9.189}, "sites": [["Rb", "3a", 0, 0, 0], ["Cd", "3a", 0, 0, 0.4649], ["N", "9b", 0.1719, 0.3877, 0.3082], ["O", "9b", 0.0032, 0.2339, 0.2833], ["O", "9b", 0.1091, 0.7329, 0.4137]], "relaxed_in": "r²SCAN", "starting_structure": "a measured one from the Crystallography Open Database"}, "values": {"conductivity_W_per_m_K": null}, "ground_state": {"method": "r²SCAN", "program": "dft", "energy_above_hull_meV_per_atom": 98, "magnetic_order": "none"}, "notes_on_the_results": {"notes": ["The conductivity isn't settled, since at 600 K the calculated widths of its phonons are on average 71.2% of their frequencies, counting none as over 100%, and we trust this perturbation theory only up to 8%. Without four-phonon scattering, whose calculated rates are unsure once they are so high, the mean width would be 10.5%. The fitted force constants give no imaginary phonon.", "The solution itself came to 1.39 W/(m K), as a mean over directions. That and the figures below may be far off, and count as no values. In our tests, crystals that were too anharmonic mostly came out at 0.4 to 0.9 times their measured conductivities, but CuI at 4 times. The force constants were fitted to the forces in 128 randomly displaced supercells, with Born charges found by perturbation theory with r²SCAN.", "By direction, the solution came to 1.37 W/(m K) in the plane of a and b, and 1.44 along c.", "The heat capacity is 2.54 MJ/(m³ K). In displacements as large as classical thermal motion's, the cubic forces are 21% of the harmonic ones. The strongest bonds set that figure, which says little of a loosely held atom. Over all the modes, most of which carry little heat, the phonons' widths are on average 71.2% of their frequencies, and would be 10.5% without four-phonon scattering. Four-phonon collisions make 46% of the scattering of those that carry the heat.", "Half of the heat is carried by phonons below 32 cm⁻¹, and nine tenths below 70, in a spectrum that reaches 1394 and whose widest gap runs from 409 to 855. Half is carried by free paths of over 2.7 nm, in modes that hold 0.37% of the heat capacity. Half is carried by phonons that are faster than 2.0 km/s, and half by those that live longer than 1.0 ps. These medians follow whichever modes still carry the heat, so more scattering can raise them.", "By frequency, in steps of 20 cm⁻¹ from zero, the shares of the heat are 22, 40, 25, 6, 1, 0, 0, 0 and 0%, with 5% above 180. By branch, counted from the lowest at each wavevector, the first 6 carry 29, 27, 32, 4, 1 and 0%, and the other 27 together 6%.", "These are the 8 modes with the largest shares of the heat on this mesh of 735 wavevectors, each with its number of equivalent wavevectors, its frequency, speed and lifetime, and their joint share: branch 3 at q = (1/7, 0, 0), ×6, 26 cm⁻¹, 3.6 km/s, 2.7 ps, 10.6%; branch 2 at q = (1/7, 0, 0), ×6, 17 cm⁻¹, 2.5 km/s, 3.0 ps, 5.7%; branch 3 at q = (0, 0, 1/5), ×2, 26 cm⁻¹, 3.5 km/s, 3.5 ps, 5.1%; branch 1 at q = (1/7, 0, 0), ×6, 13 cm⁻¹, 1.9 km/s, 4.2 ps, 4.8%; branch 3 at q = (0, 1/7, 1/5), ×6, 38 cm⁻¹, 3.5 km/s, 1.2 ps, 4.1%; branch 3 at q = (1/7, 0, 1/5), ×6, 40 cm⁻¹, 3.5 km/s, 1.0 ps, 3.4%; branch 2 at q = (1/7, 0, 1/5), ×6, 19 cm⁻¹, 1.8 km/s, 2.6 ps, 2.3%; branch 3 at q = (1/7, 1/7, 0), ×6, 45 cm⁻¹, 3.2 km/s, 0.95 ps, 2.3%. The modes nearest Γ also stand for the longer waves that the mesh misses, so their shares, and those of the lowest frequencies, depend on the mesh. The four-phonon rates are sampled at random, so the lifetime and share of a mode that is scattered mostly that way can be far off.", "It would be 13% higher without four-phonon scattering, the same with one isotope of each element, and the same by relaxation times. Tunnelling between modes gives 91% of it, or 1.3 W/(m K), which is left out of the shares of the heat above. In grains of 100 nm, whose walls scatter every phonon, it is 1.39 W/(m K), or 100% as much. That includes 1.3 W/(m K) of tunnelling, which was calculated again with the walls' scattering added to the modes' widths. Of the heat in those grains, tunnelling aside, half is carried below 33 cm⁻¹ and nine tenths below 71, and the lowest three branches carry 88%. With tunnelling, the conductivity within such a grain is 1.36 W/(m K) along a, 1.36 along b and 1.44 along c. Tunnelling isn't calculated again for the mean values without four-phonon scattering and with one isotope of each element, but is held at 1.3 W/(m K).", "By the fitted force constants, the lowest optical mode at Γ is 66 cm⁻¹, moving the atoms mostly perpendicular to c, with 61% of its kinetic energy on Rb, 22% on Cd and 14% on O; and the lowest mode of the waves that double the cell, at q = (1/2, 0, 1/2), is 45 cm⁻¹, moving the atoms mostly perpendicular to c, with 60% of its kinetic energy on Cd, 24% on O (13% on O1 and 10% on O2) and 10% on N. A mode can be low because its atoms are heavy, so these shares needn't show which atom is held most loosely.", "At 600 K its phonons are strongly damped. Heat then also shifts their frequencies, which is left out, and can change the value by a third or more. The widths and the four-phonon share may be too high, and the conductivity too low, since the crystal has stiff bonds, with phonons up to 1394 cm⁻¹, and where such bonds swing, as in a molecular ion, this method can overstate four-phonon scattering.", "A separate calculation of its harmonic spectrum, by frozen waves, found no imaginary mode at its own wavevectors.", "The remaining notes are on the crystal's structure and ground state.", "Learned potentials relaxed some other structures of this formula and put them higher, and DFT didn't calculate them, so one may still be lower."]}, "run_times": {"this_property": ["Drawing of randomly displaced supercells: 2 s on 4 vCPUs (AMD EPYC).", "r²SCAN single point, 122 runs: from 8 s (33 atoms, 6 k-points) to 21 s (44 atoms, 2×2×2 k-mesh) on 4 vCPUs (AMD EPYC), summing to 29 min.", "r²SCAN single point, 10 runs: from 8 s to 16 s (both of those: 55 atoms, 9 k-points) on 16 vCPUs, summing to 98 s.", "r²SCAN DFPT permittivity and Born charges with their ground state (11 atoms, 108 k-points, further k-points of its own for the field's response): 9 s on 16 vCPUs (AMD EPYC).", "phono3py and FourPhonon, phonon Boltzmann transport with three-phonon scattering and randomly sampled four-phonon processes, after a fit of force constants to given forces (11 atoms, 735 three-phonon q-points): 3.8 min on 16 vCPUs (AMD EPYC).", "Together these used 3.4 vCPU-hours."]}}